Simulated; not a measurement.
{"formula": "TlAuCl4", "space_group": "C2/c", "property": "relaxed structure and formation energy", "method": {"name": "r²SCAN+rVV10", "program": "our DFT code", "known_error": "On compounds with a large volume per atom in our tests, it missed measured formation enthalpies by 0.06 eV per atom and volumes by 1.7% on average. Its competing phases and elements may have used any of our builds. Put on one zero, their energies agreed within 0.13 meV per atom in nine of ten, but about one magnetic run in fifty ended in another state."}, "notes": ["A learned potential took the relaxation's first steps, and DFT finished it. No distortion of lower symmetry was looked for, except any that an order of spins or orbitals brings, so the crystal may be unstable against one.", "The values with spin–orbit coupling rest on a further run, with no atom moved. All the others leave it out. In our tests on six compounds, our DFT code and VASP differed by 0.01 eV per atom on average in the coupling's effect on the formation energy.", "The hull is built from a list of measured and predicted phases of these elements, in the same method. Most of those were relaxed by a learned potential and then loosely by DFT, which in a few left the potential's cell as it was.", "In our tests the cohesive energies of 22 transition metals missed by 0.4 eV per atom on average, and a compound carries its elements' errors in proportion.", "Without spin–orbit coupling, which lowers free atoms of Tl, Pb, Bi and Po, the cohesive energy is too high.", "A label such as Cl1 counts that element's sites, in the structure's order.", "The formation energy is relative to hcp Tl, fcc Au and Cl₂ molecules.", "Our list of phases has no other structure of this formula, so none was compared.", "In our tests on compounds of Rh, Ir, Pd, Pt or Au with oxygen or a halogen, the gap in r²SCAN+rVV10 was typically 30 to 50% narrower than HSE06's, which may itself be too wide."], "structure": {"cell": {"a": 11.974, "b": 5.681, "c": 9.704, "beta": 100.42}, "sites": [["Tl", "4e", 0, 0.2348, 0.25], ["Au", "4c", 0.25, 0.25, 0], ["Cl", "8f", 0.0569, 0.2568, 0.9276], ["Cl", "8f", 0.2307, 0.0571, 0.6495]], "relaxed_in": "r²SCAN+rVV10", "before_relaxation": {"source": "a measured one from the Crystallography Open Database", "space_group": "C2/c", "cell": {"a": 12.298, "b": 5.825, "c": 9.681, "beta": 102.09}, "sites": [["Tl", "4e", 0, 0.226, 0.25], ["Au", "4c", 0.25, 0.25, 0], ["Cl", "8f", 0.062, 0.2664, 0.93], ["Cl", "8f", 0.2306, 0.0483, 0.645]]}}, "values": {"formation_energy_eV_per_atom": -0.794, "energy_above_hull_meV_per_atom": 0, "cohesive_energy_eV_per_atom": 2.7, "band_gap_eV": 1.66, "gap_is_direct": true, "least_direct_gap_eV": 1.66, "density_g_per_cm3": 5.56, "volume_Å3_per_atom": 27.05, "magnetic_order": "none", "formation_energy_with_spin_orbit_eV_per_atom": -0.772, "band_gap_with_spin_orbit_eV": 1.67, "least_direct_gap_with_spin_orbit_eV": 1.67, "dimensions_of_bonding": 3, "is_polar": false, "nearest_neighbours_Å": {"Au–Cl": 2.29, "Tl–Cl": 3.29}, "neighbours": {"Tl": "10 Cl at 3.29 to 3.51 Å", "Au": "4 Cl (2 at 2.29 and 2 at 2.31 Å) [AuCl₄ square]", "Cl1": "1 Au at 2.29 Å and 3 Tl (1 at 3.29, 1 at 3.32 and 1 at 3.37 Å)", "Cl2": "1 Au at 2.31 Å and 2 Tl at 3.41 and 3.51 Å"}, "lowest_mixture_of_other_formulas": [{"formula": "TlAuCl3", "space_group": "P2_1/c", "share_of_atoms": 0.556, "formation_energy_eV_per_atom": -0.793, "structure_is_by_analogy": true}, {"formula": "AuCl3", "space_group": "P2_1/c", "share_of_atoms": 0.222, "formation_energy_eV_per_atom": -0.454, "structure_is_from": "the Materials Project"}, {"formula": "TlCl3", "space_group": "C2/m", "share_of_atoms": 0.222, "formation_energy_eV_per_atom": -0.939, "structure_is_from": "the Materials Project"}], "energy_above_that_mixture_meV_per_atom": -43}, "measured": ["Measured at an unlisted temperature: a = 12.298 Å, b = 5.825 Å, c = 9.681 Å and β = 102.09° (Acta Crystallographica C 43, 1674, 1987; COD 2018865). The relaxed volume is 4.3% smaller. In the measured cell, the relaxed fractional coordinates put every atom within 0.09 Å of its measured place.", "Measured: volume 28.26 Å³/atom (diffraction)."], "notes_on_the_results": {"notes": ["Through its 10 Cl, Tl shares edges with 6 Tl and 4 Au, and corners with 4 Tl and 2 Au. Through its 4 Cl, Au shares edges with 4 Tl, and corners with 2 Tl.", "The relaxed crystal is itself among the listed phases, one from the Materials Project, and the Materials Project or the COD lists a sample in its space group.", "No moments survive from a start with parallel spins.", "The band gap is direct, at the zone-boundary point k = (1, 0, 0). Here k is in the reciprocal axes of the conventional cell."]}, "run_times": {"relaxation_and_ground_state": ["Our DFT code, r²SCAN+rVV10 single point, 2 runs (12 atoms): 8 s (24 k-points) and 14 s (30 k-points, spin-polarised) on 4 vCPUs (AMD EPYC).", "Our DFT code, r²SCAN+rVV10 relaxation, 2 runs (12 atoms): 10 s (30 k-points, 7 steps) and 10 s (128 k-points, 2 steps) on 16 vCPUs (AMD EPYC).", "Our DFT code, r²SCAN+rVV10 single point with band energies (12 atoms, 30 k-points, bands at 73 k-points): 10 s on 16 vCPUs (AMD EPYC).", "Our DFT code, r²SCAN+rVV10 single point with band energies (12 atoms, 30 k-points, bands at 5 k-points): 10 s on 4 vCPUs (AMD EPYC).", "Our DFT code, r²SCAN+rVV10+SOC single point with band energies (12 atoms, 24 k-points, bands at 10 k-points): 15 s on 16 vCPUs (AMD EPYC).", "Together these used 14 vCPU-minutes."]}}